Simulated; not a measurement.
{"formula": "Pt3Cu2Ga", "space_group": "Cmmm", "property": "optical response and colour of a metal", "method": {"name": "r²SCAN", "program": "dft", "known_error": "In our tests on 21 metals, its reflectance near 633 nm missed the measured one by 4 percentage points in the median, but by 19 to 28 in copper, TiN and AuAl₂, and in an earlier test by 38 in VN."}, "notes": ["The spectrum is that of independent particles, without local fields or spin–orbit coupling. The free electrons' damping isn't calculated, but taken as 0.1 eV. The transitions between bands are smeared by 0.1 eV, and their lifetimes, which would smooth peaks and dips, are left out.", "A reflectance is a flat surface's at normal incidence, and the colour is that of its mirror reflection in daylight. They and ε are means over polarisations. The film is free-standing and has that mean ε, and the sunlight is AM1.5G. The sphere is far smaller than the wavelength, and a value for a range is a mean over photon energy.", "r²SCAN puts the filled d bands of Cu too high, so any transitions from them begin too low, in a true metal by some tenths of an eV.", "The lowest plasmon is taken as the first energy at which ε₁ rises through zero with an ε₂ under 2, or under 5 if that zero is sharp."], "values": {"unscreened_plasma_energy_of_free_electrons_eV": 6.33, "least_unscreened_plasma_energy_over_polarisations_eV": 5.57, "polarisation_of_plasmon_and_onset": "along c", "lowest_plasmon_eV": null, "interband_onset_eV": null, "reflectance_percent": {"450 nm": 55, "550 nm": 55, "633 nm": 58, "650 nm": 59}, "permittivity_at_633_nm": {"ε1": -4.2, "ε2": 18}, "interband_ε2": {"0.5 eV": 39, "0.75 eV": 21, "1 eV": 22, "1.25 eV": 19, "1.5 eV": 18, "2 eV": 18, "3 eV": 13, "5 eV": 6.1}, "plasmonic_quality_−ε1/ε2_at_633_nm": 0.23, "colour_CIELAB": {"L*": 79, "a*": 3, "b*": 1, "C*": 3}, "sunlight_absorbed_by_an_opaque_piece_percent": 35, "daylight_through_a_10_nm_film_percent": 26, "width_of_hyperbolic_range_eV": 0.0, "absorption_of_a_small_sphere_in_water_um2_per_um3": {"400 to 700 nm": 17, "700 to 1350 nm": 5.4}, "mean_interband_ε2_from_800_to_2500_nm": 22}, "structure": {"cell": {"a": 3.986, "b": 11.99, "c": 6.918}, "sites": [["Pt", "4k", 0, 0, 0.2433], ["Pt", "8n", 0, 0.3322, 0.256], ["Cu", "2b", 0.5, 0, 0], ["Cu", "2c", 0.5, 0, 0.5], ["Cu", "4i", 0, 0.1691, 0], ["Ga", "4j", 0, 0.1571, 0.5]], "relaxed_in": "r²SCAN", "starting_structure": "a calculated one from the Alexandria database"}, "ground_state": {"method": "r²SCAN", "program": "dft", "energy_above_hull_meV_per_atom": 12, "magnetic_order": "none"}, "notes_on_the_results": {"notes": ["The free electrons' plasma energy is 6.33 eV (6.2 along a, 5.6 along b and 7.2 along c). The plasmon is given for light polarised along c, where the crystal conducts best. That polarisation's ε₁ first rises through zero at 4.73 eV, but with an ε₂ of 5.3 that is too damped to count as a plasmon. That polarisation has no plasmon up to 24 eV.", "For light polarised along c, the ε₂ of the transitions between bands is already over 1 at 0.3 eV, the lowest energy that is looked at, so no onset is given.", "At 633 nm, depending on the polarisation, it reflects 55% along a, 56% along b and 64% along c, a contrast of 9 points.", "The absorption of a small sphere of it in water has no strong, clear peak between 0.5 and 5 eV, but rises to 63 μm² per μm³ by 5 eV. The sphere's plasmon needs ε₁ near −3.5 and a small ε₂.", "From 6.85 eV to 7.64 eV, ε₁ is negative for one polarisation and positive for another, and that is the widest of several such stretches. But to count as hyperbolic it has to be larger in size than ε₂ in both, and no such range is 0.05 eV wide. Within that stretch it comes nearest at 7.26 eV, where ε is 0.14 + 5.6i along a, 0.27 + 5.8i along b and −0.26 + 5.7i along c.", "The remaining notes are on the crystal's structure and ground state.", "The crystal lies 12 meV per atom above another structure of this formula, one from our own calculations in space group C2/m."]}, "run_times": {"this_property": ["r²SCAN single point with independent-particle optics (12 atoms, 384 k-points, 189 bands, k·p interpolation between the k-points): 8.7 min on 4 vCPUs (Intel Xeon)."]}}